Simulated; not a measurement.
{"formula": "CaMgNi4", "space_group": "F-43m", "property": "shifts of the vibrations at Γ with pressure", "method": {"name": "harmonic modes at Γ, from force constants by displacements in r²SCAN, in cells with 2% less and more volume, with the shape and atoms relaxed, in the same magnetic order", "program": "The DFT code, with our own scripts for the modes and their slopes", "known_error": "In our only test on a metal, Sb, the slope was nearly twice the measured one, while in 14 insulators without moments, half of 62 measured slopes, all under 10 cm⁻¹ per GPa, were met within 0.4."}, "notes": ["A Grüneisen parameter is −d ln ν/d ln V, and a slope is that times the frequency over the bulk modulus, both at zero pressure and 0 K.", "In our tests, two codes' Grüneisen parameters differed by up to 0.15 for lines above 170 cm⁻¹, and mostly by up to 0.4 for those from 90 to 150, and none under 90 was compared. For a line near 90 cm⁻¹ that pressure softens fast, they were −5.9 and −4.4.", "In our tests on 20 non-magnetic metals in r²SCAN, 1.5 times the k-points along each axis changed the highest line's Grüneisen parameter by 3% or less in 18, and by 10 and 14% in the other two.", "The k-points can move a metal's low modes far: in our tests a denser mesh raised one by half in one metal, and made a large imaginary one real in another."], "caution": "Some of these results are doubtful; see the notes after them.", "structure": {"cell": {"a": 6.946}, "sites": [["Ca", "4a", 0, 0, 0], ["Mg", "4c", 0.25, 0.25, 0.25], ["Ni", "16e", 0.6242, 0.6242, 0.6242]], "relaxed_in": "r²SCAN", "starting_structure": "a calculated one from the Materials Project"}, "values": {"highest_mode_slope_cm-1_per_GPa": 6.4, "highest_mode_gruneisen_parameter": 2.62, "least_gruneisen_parameter_of_modes_from_50_cm-1": 0.3, "modes": [{"frequency_cm-1": 153, "symmetry": "T1", "allowed_in": "neither Raman nor infrared", "gruneisen_parameter": 0.3, "slope_cm-1_per_GPa": 0.4, "kinetic_energy_and_motion": "Ni 100%"}, {"frequency_cm-1": 165, "symmetry": "T2", "allowed_in": "Raman and infrared", "gruneisen_parameter": 2.1, "slope_cm-1_per_GPa": 3.0, "kinetic_energy_and_motion": "Ni 50%, Ca 25%, Mg 25%"}, {"frequency_cm-1": 171, "symmetry": "E", "allowed_in": "Raman", "gruneisen_parameter": 2.29, "slope_cm-1_per_GPa": 3.4, "kinetic_energy_and_motion": "Ni 100%"}, {"frequency_cm-1": 228, "symmetry": "T2", "allowed_in": "Raman and infrared", "gruneisen_parameter": 2.34, "slope_cm-1_per_GPa": 4.6, "kinetic_energy_and_motion": "Ni 66%, Mg 30%"}, {"frequency_cm-1": 277, "symmetry": "T2", "allowed_in": "Raman and infrared", "gruneisen_parameter": 1.19, "slope_cm-1_per_GPa": 2.8, "kinetic_energy_and_motion": "Ca 57%, Mg 38%"}, {"frequency_cm-1": 284, "symmetry": "A1", "allowed_in": "Raman", "gruneisen_parameter": 2.62, "slope_cm-1_per_GPa": 6.4, "kinetic_energy_and_motion": "Ni 100%"}], "bulk_modulus_GPa": 116}, "ground_state": {"method": "r²SCAN", "program": "dft", "energy_above_hull_meV_per_atom": 7, "magnetic_order": "ferromagnetic"}, "notes_on_the_results": {"notes": ["If it's really a metal, free electrons largely hide the infrared lines.", "A separate calculation of its harmonic spectrum, by frozen waves, found no imaginary mode at its own wavevectors.", "The remaining notes are on the crystal's structure and ground state.", "DFT often gives a metal weak moments that the real one lacks, so this one's may not be real."]}, "run_times": {"this_property": ["r²SCAN relaxation in a fixed cell, 3 runs (6 atoms, 1,024 k-points, spin-polarised): from 9 s (1 step) to 12 s (3 steps) on 16 vCPUs (AMD EPYC), summing to 32 s.", "r²SCAN finite-difference Γ-point phonons with their ground state, 3 runs (6 atoms, 1,024 k-points, spin-polarised): 1.8 to 2.4 min each on 16 vCPUs (AMD EPYC), summing to 6.3 min.", "Together these used 1.8 vCPU-hours."]}}